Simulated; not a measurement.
{"formula": "BaIn2F8", "space_group": "C2/m", "property": "Seebeck coefficient against doping and temperature", "of": {"carriers": "electrons"}, "method": {"name": "Boltzmann equation at a constant relaxation time, on r²SCAN's bands with spin–orbit coupling", "program": "The DFT code and BoltzTraP2 26.3.1", "known_error": "In our only tests with gaps over 1 eV in r²SCAN, on three oxides and TiCoSb, whose gaps reach 2.2 eV, it fell short of all 14 measured coefficients, typically by a third."}, "notes": ["BoltzTraP2 interpolated the bands from 172 k-points that symmetry leaves distinct, and misses further points near the edges by about 1 meV.", "Each mass is that of one parabolic band with as many electrons and the same conductivity or Seebeck coefficient.", "The values without an axis are for grains of all orientations side by side. In so low a symmetry the axes are the conductivity's principal ones, which are found anew at each doping and temperature.", "While one sign of carrier conducts, the coefficient depends on how the relaxation time changes with energy, and not on its length. The second set of values has scattering in proportion to the density of states, which in doped crystals missed measurements by more, nearly always falling short, and sometimes had the wrong sign.", "The highest power factor is sought among the dopings of 10¹⁷ to 10²¹ per cm³ that give the coefficient the carriers' own sign, and leave the Fermi level within 0.5 eV of the gap.", "Doping only moves the Fermi level in the static crystal's bands, which is crude at 10²¹ per cm³. Phonon drag and polarons are left out, and whether the crystal can be so doped or so heated isn't calculated.", "The remaining notes are on the crystal's structure and ground state.", "The gap of a halide in r²SCAN is typically 25 to 35% too narrow, by our tests."], "caution": "Some of these results are doubtful; see the notes after them.", "values": {"net_doping_per_cm3": [1e+18, 1e+19, 1e+20, 1e+21], "seebeck_coefficient_microvolt_per_K": {"300 K": [-401, -210, -67, null], "600 K": [-491, -296, -122, null], "900 K": [-545, -348, -165, null]}, "seebeck_coefficient_with_scattering_by_density_of_states_microvolt_per_K": {"300 K": [-351, -167, -43, null], "600 K": [-442, -248, -85, null], "900 K": [-494, -298, -120, null]}, "seebeck_coefficient_by_axis_microvolt_per_K": {"best conducting": {"300 K": [-401, -210, -67, null], "600 K": [-491, -296, -123, null], "900 K": [-545, -348, -165, null]}, "second": {"300 K": [-401, -210, -67, null], "600 K": [-491, -296, -123, null], "900 K": [-545, -348, -165, null]}, "third": {"300 K": [-401, -210, -67, null], "600 K": [-491, -295, -122, null], "900 K": [-544, -347, -164, null]}}, "conductivity_over_relaxation_time_1e18_per_ohm_m_s": {"300 K": [0.057, 0.57, 5.4, null], "600 K": [0.055, 0.55, 5.3, null], "900 K": [0.054, 0.53, 5.2, null]}, "conductivity_over_relaxation_time_by_axis_1e18_per_ohm_m_s": {"best conducting": {"300 K": [0.064, 0.64, 6.1, null], "600 K": [0.062, 0.62, 6.0, null], "900 K": [0.06, 0.6, 5.9, null]}, "second": {"300 K": [0.054, 0.53, 5.1, null], "600 K": [0.052, 0.52, 5.0, null], "900 K": [0.051, 0.5, 4.9, null]}, "third": {"300 K": [0.053, 0.53, 5.0, null], "600 K": [0.052, 0.51, 4.9, null], "900 K": [0.05, 0.5, 4.8, null]}}, "fermi_level_above_the_conduction_band_bottom_eV": {"300 K": [-0.05, 0.01, 0.15, null], "600 K": [-0.17, -0.04, 0.14, null], "900 K": [-0.3, -0.11, 0.11, null]}, "conductivity_mass_in_electron_masses": {"300 K": [0.49, 0.5, 0.52, null], "600 K": [0.51, 0.51, 0.53, null], "900 K": [0.53, 0.53, 0.54, null]}, "seebeck_mass_in_electron_masses": {"300 K": [0.49, 0.49, 0.49, null], "600 K": [0.49, 0.49, 0.5, null], "900 K": [0.5, 0.5, 0.5, null]}, "highest_power_factor_over_relaxation_time_1e10_W_per_m_K2_s": {"300 K": 2.9, "600 K": 8.0, "900 K": 14}, "doping_at_that_power_factor_per_cm3": {"300 K": 3e+19, "600 K": 8e+19, "900 K": 2e+20}, "seebeck_coefficient_at_that_power_factor_microvolt_per_K": {"300 K": -130, "600 K": -135, "900 K": -136}, "gap_of_these_bands_eV": 4.74}, "structure": {"cell": {"a": 6.734, "b": 10.263, "c": 4.159, "beta": 98.75}, "sites": [["Ba", "2a", 0, 0, 0], ["In", "4h", 0, 0.3256, 0.5], ["F", "4g", 0, 0.2648, 0], ["F", "4i", 0.3978, 0, 0.2272], ["F", "8j", 0.1882, 0.1415, 0.5608]], "relaxed_in": "r²SCAN", "starting_structure": "a calculated one, made by putting other elements into a structure from the Materials Project or the Crystallography Open Database and relaxing it with the learned potential PET-OMat"}, "ground_state": {"method": "r²SCAN", "program": "dft", "energy_above_hull_meV_per_atom": 0, "magnetic_order": "none"}, "notes_on_the_results": {"notes": ["The bands have a gap of 4.74 eV, against a gap of 4.73 eV without spin–orbit coupling.", "Within 0.3 eV of their bottom, the conduction bands have minima at Γ (one valley).", "A null Seebeck coefficient at one doping is where the Fermi level would lie over 0.5 eV beyond the gap, which wasn't calculated."]}, "run_times": {"this_property": ["r²SCAN+SOC single point with band energies, 3 runs (11 atoms, 72 k-points): from 7 s (bands at 42 k-points) to 13 s (bands at 74 k-points) on 16 vCPUs (AMD EPYC), summing to 32 s.", "BoltzTraP2, band interpolation and Boltzmann transport (11 atoms, 11 bands, 172 irreducible k-points): 9 s on 4 vCPUs (AMD EPYC).", "BoltzTraP2, band interpolation and search for valleys (11 atoms, 11 bands, 172 irreducible k-points): 3 s on 4 vCPUs (AMD EPYC).", "Together these used 9.3 vCPU-minutes."]}}